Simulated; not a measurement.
{"formula": "CsGaGeSe3", "space_group": "Cmcm", "property": "band gap", "method": {"name": "HSE06, without phonons or spin–orbit coupling, but for the values that name the coupling", "program": "dft", "known_error": "In our tests on 150 semiconductors to which it gave 1 to 4 eV, HSE06 missed the measured gap by 0.3 eV on average, and was up to about 1 eV too narrow in ionic ones."}, "notes": ["HSE06's band edges were sought on its k-mesh, at points where the ground state's bands lie at or near their edges, and where its own levels pointed to a narrower gap. So a place that symmetry doesn't fix is usually taken from those bands, and is only rough.", "Coordinates of k are in the reciprocal axes of the conventional cell."], "values": {"band_gap_eV": 1.01, "gap_type": "indirect", "valence_top_at": "near k = (0.24, 0, 0)", "conduction_bottom_at": "zone-boundary point k = (0, 1, 0)", "least_direct_gap_eV": 1.41, "least_direct_gap_at": "near k = (0.19, 0, 0)", "band_gap_with_spin_orbit_eV": 1.0}, "structure": {"cell": {"a": 4.052, "b": 15.94, "c": 10.717}, "sites": [["Cs", "4c", 0, 0.2629, 0.25], ["Ga", "4c", 0, 0.5456, 0.25], ["Ge", "4a", 0, 0, 0], ["Se", "4c", 0, 0.9517, 0.25], ["Se", "8f", 0, 0.3814, 0.5579]], "relaxed_in": "r²SCAN+rVV10", "starting_structure": "a calculated one from the Open Quantum Materials Database"}, "ground_state": {"method": "r²SCAN+rVV10", "program": "dft", "energy_above_hull_meV_per_atom": 83, "band_gap_eV": 0.6, "magnetic_order": "none"}, "notes_on_the_results": {"notes": ["The gap with spin–orbit coupling is HSE06's, less the 0.01 eV that the coupling takes from the gap in r²SCAN on this structure."]}, "run_times": {"this_property": ["HSE06 single point with band energies (12 atoms, 81 k-points, bands at 4 k-points): 37 s on 16 vCPUs (Intel Xeon).", "r²SCAN single point, 2 runs (12 atoms): 16 s (48 k-points) and 31 s (120 k-points) on 4 vCPUs (Intel Xeon).", "r²SCAN single point with band energies (12 atoms, 81 k-points, bands at 100 k-points): 16 s on 16 vCPUs (Intel Xeon).", "r²SCAN single point with band energies (12 atoms, 81 k-points, bands at 12 k-points): 28 s on 4 vCPUs (Intel Xeon).", "r²SCAN+SOC single point with band energies (12 atoms, 81 k-points, with a search for the band edges over many further k-points): 46 s on 16 vCPUs (Intel Xeon).", "Together these used 31 vCPU-minutes.", "Of these, the runs added for a study of the band edges with spin–orbit coupling (methods run: r²SCAN, r²SCAN+SOC) used 22 vCPU-minutes.", "A calculation may also rest on runs that weren't added for it."]}}